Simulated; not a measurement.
{"formula": "C4H6AgN3O5", "space_group": "Pnma", "property": "relaxed structure and formation energy", "method": {"name": "r²SCAN+rVV10", "program": "dft", "known_error": "On molecular and organic crystals with hydrogen in our tests, none with a Hubbard U, it put 14 formation energies 0.1 eV per atom below their measured enthalpies, and made volumes 5% too small, on average. Its competing phases and elements may have used any of our builds. Put on one zero, their energies agreed within 0.13 meV per atom in nine of ten, but about one magnetic run in fifty ended in another state."}, "notes": ["The hull is built from a list of measured and predicted phases of these elements, in the same method. Most of those were relaxed by a learned potential and then loosely by DFT, which in a few left the potential's cell as it was.", "In our tests the cohesive energies of 22 transition metals missed by 0.4 eV per atom on average, and a compound carries its elements' errors in proportion.", "The formation energy leaves out zero-point energy, which matters with so much hydrogen, and in our tests those of compounds rich in N–H bonds lay 0.06 to 0.19 eV per atom below their measured enthalpies.", "An organic compound can lie far above the hull and still keep, since its bonds change only over high barriers.", "The groups are judged by their atoms' distances, and leave out bonds to metals.", "A label such as C1 counts that element's sites, in the structure's order.", "The formation energy is relative to fcc Ag, graphite, O₂ molecules, N₂ molecules and H₂ molecules.", "Our list of phases has no other structure of this formula, so none was compared.", "r²SCAN+rVV10 puts Cu's and Ag's filled d levels too high, so such a compound's gap is typically 0.6 to 1.1 eV too narrow, and can close."], "structure": {"cell": {"a": 9.543, "b": 14.534, "c": 5.227}, "sites": [["Ag", "4c", 0.0769, 0.25, 0.0021], ["C", "8d", 0.046, 0.051, 0.2802], ["C", "8d", 0.1171, 0.5369, 0.355], ["O", "4c", 0.121, 0.25, 0.5352], ["O", "4c", 0.3062, 0.25, 0.2933], ["O", "4c", 0.3279, 0.25, 0.7083], ["O", "8d", 0.0917, 0.0924, 0.0891], ["N", "4c", 0.2513, 0.25, 0.5141], ["N", "8d", 0.0629, 0.5801, 0.5842], ["H", "8d", 0.107, 0.641, 0.6378], ["H", "8d", 0.1059, 0.5841, 0.1932], ["H", "8d", 0.229, 0.5231, 0.3792]], "relaxed_in": "r²SCAN+rVV10", "before_relaxation": {"source": "a measured one from the Crystallography Open Database", "space_group": "Pnma", "cell": {"a": 9.628, "b": 14.718, "c": 5.247}, "sites": [["Ag", "4c", 0.0878, 0.25, 0.0096], ["C", "8d", 0.0479, 0.0515, 0.284], ["C", "8d", 0.1148, 0.537, 0.3546], ["O", "4c", 0.1353, 0.25, 0.543], ["O", "4c", 0.3154, 0.25, 0.2988], ["O", "4c", 0.3394, 0.25, 0.7092], ["O", "8d", 0.0945, 0.0926, 0.0968], ["N", "4c", 0.262, 0.25, 0.5183], ["N", "8d", 0.0584, 0.5808, 0.5797], ["H", "8d", 0.0986, 0.6314, 0.63], ["H", "8d", 0.1056, 0.5793, 0.2088], ["H", "8d", 0.2152, 0.5263, 0.3822]]}}, "values": {"formation_energy_eV_per_atom": -0.401, "energy_above_hull_meV_per_atom": 371, "cohesive_energy_eV_per_atom": 4.44, "band_gap_eV": 2.71, "gap_is_direct": false, "least_direct_gap_eV": 2.74, "density_g_per_cm3": 2.6, "volume_Å3_per_atom": 9.54, "magnetic_order": "none", "covalent_groups_of_non_metals_per_formula_unit": {"C4H6N2O2": 1, "NO3": 1}, "dimensions_of_bonding": 3, "is_polar": false, "nearest_neighbours_Å": {"N–H": 1.02, "C–H": 1.09, "C–O": 1.25, "O–N": 1.25, "Ag–O": 2.34}, "neighbours": {"Ag": "8 O at 2.34 to 2.85 Å [distorted AgO₈ hexagonal bipyramid]", "C1": "1 O at 1.25 Å, 1 N at 1.33 Å (O–C–N 123°) and 1 C at 1.50 Å", "C2": "2 H at 1.09 Å (107° apart), 1 N at 1.45 Å and 1 C at 1.50 Å (N–C–C 115°)", "O1": "1 N at 1.25 Å and 2 Ag at 2.48 and 2.82 Å", "O2 and O3": "1 N at 1.25 to 1.27 Å and 2 Ag at 2.62 to 2.85 Å", "O4": "1 C at 1.25 Å and 1 Ag at 2.34 Å (C–O–Ag 127°)", "N1": "3 O (2 at 1.25 and 1 at 1.27 Å)", "N2": "1 H at 1.02 Å and 2 C at 1.33 and 1.45 Å (C–N–C 126°)", "H1": "1 N at 1.02 Å, facing 1 O at 1.96 Å (N–H···O 171°)", "H2 and H3": "1 C at 1.09 Å"}, "shortest_distances_of_other_pairs_Å": {"Ag–N": 3.05}, "lowest_mixture_of_other_formulas": [{"formula": "C3H3O3N3", "space_group": "C2/c", "share_of_atoms": 0.474, "formation_energy_eV_per_atom": -0.711, "structure_is_from": "the Materials Project"}, {"formula": "NH4HCO3", "space_group": "Pccn", "share_of_atoms": 0.395, "formation_energy_eV_per_atom": -0.965, "structure_is_from": "the Materials Project"}, {"formula": "Ag", "share_of_atoms": 0.053}, {"formula": "CO2", "space_group": "Pa-3", "share_of_atoms": 0.04, "formation_energy_eV_per_atom": -1.384, "structure_is_from": "the Materials Project"}, {"formula": "C", "share_of_atoms": 0.04}], "energy_above_that_mixture_meV_per_atom": 371}, "measured": ["Measured at 120 K: a = 9.628 Å, b = 14.718 Å and c = 5.247 Å (Sarangarajan et al., Acta Crystallographica C, 2008; COD 2016720). The relaxed volume is 2.5% smaller. In the measured cell, the relaxed fractional coordinates put every atom within 0.17 Å of its measured place."], "notes_on_the_results": {"notes": ["DFT reaches this structure both by itself and after a learned potential has taken the relaxation's first steps. No distortion of lower symmetry was looked for, except any that an order of spins or orbitals brings, so the crystal may be unstable against one.", "Through its 8 O, Ag shares edges with 3 N, and corners with 6 Ag. Through its 3 O, N1 shares edges with 3 Ag. That count leaves out C.", "No moments survive from a start with parallel spins.", "The band gap is indirect, from the zone-boundary point k = (0, 0, 0.5) to Γ. The least direct gap lies at Γ. Here k is in the reciprocal axes of the conventional cell."]}, "run_times": {"relaxation_and_ground_state": ["The learned potential PET-MAD, first guess at the structure, which DFT may not use (76 atoms): 22 s on 4 vCPUs (Intel Xeon).", "r²SCAN+rVV10 single point, 2 runs (76 atoms, 16 k-points, spin-polarised): 16 to 20 s each on 16 vCPUs (AMD EPYC).", "r²SCAN+rVV10 relaxation, 3 runs (76 atoms): from 18 s (60 k-points, 2 steps) to 39 s (16 k-points, 12 steps) on 16 vCPUs, summing to 76 s.", "r²SCAN+rVV10 single point with band energies, 2 runs (76 atoms, 16 k-points): 13 s (bands at 8 k-points) and 23 s (bands at 37 k-points) on 16 vCPUs (AMD EPYC).", "Together these used 41 vCPU-minutes."]}}